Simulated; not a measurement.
{"formula": "Al3BN4", "space_group": "Cm", "property": "electric field gradients and quadrupole couplings", "method": {"name": "r²SCAN", "program": "dft", "known_error": "In our tests on 74 crystals, 83 quadrupole couplings of various elements lay typically 10% from the measured ones, and within 25% four times in five, though small ones can be far off."}, "notes": ["The gradients are for atoms at rest. Vzz is the tensor's principal value of largest size. A coupling is the size of eQVzz/h, for the isotope's tabulated quadrupole moment Q (Stone, IAEA, INDC(NDS)-0833, 2021). A site's number counts its element's sites in the structure's order.", "The remaining notes are on the crystal's structure and ground state.", "The gap in r²SCAN is typically 20 to 30% too narrow, by our tests."], "caution": "Some of these results are doubtful; see the notes after them.", "values": {"sites": {"Al1": {"Vzz_1e21_V_per_m2": 1.77, "asymmetry": 0.95, "Vzz_axis": "at 65° to its shortest bond (to N)", "isotope": "27Al", "quadrupole_coupling_size_MHz": 6.29, "highest_NQR_line_MHz": 1.68}, "Al2": {"Vzz_1e21_V_per_m2": -1.18, "asymmetry": 0.1, "Vzz_axis": "at 37° to its shortest bond (to N)", "isotope": "27Al", "quadrupole_coupling_size_MHz": 4.2, "highest_NQR_line_MHz": 1.26}, "Al3": {"Vzz_1e21_V_per_m2": 1.26, "asymmetry": 0.83, "Vzz_axis": "at 58° to its shortest bond (to N)", "isotope": "27Al", "quadrupole_coupling_size_MHz": 4.48, "highest_NQR_line_MHz": 1.22}, "B": {"Vzz_1e21_V_per_m2": -0.81, "asymmetry": 0.51, "isotope": "11B", "quadrupole_coupling_size_MHz": 0.792, "highest_NQR_line_MHz": 0.412}, "N1": {"Vzz_1e21_V_per_m2": -0.43, "asymmetry": 0.21, "isotope": "14N", "quadrupole_coupling_size_MHz": 0.213, "highest_NQR_line_MHz": 0.171}, "N2": {"Vzz_1e21_V_per_m2": -4.97, "asymmetry": 0.55, "isotope": "14N", "quadrupole_coupling_size_MHz": 2.46, "highest_NQR_line_MHz": 2.18}, "N3": {"Vzz_1e21_V_per_m2": 3.85, "asymmetry": 0.04, "isotope": "14N", "quadrupole_coupling_size_MHz": 1.9, "highest_NQR_line_MHz": 1.45}, "N4": {"Vzz_1e21_V_per_m2": 3.71, "asymmetry": 0.06, "isotope": "14N", "quadrupole_coupling_size_MHz": 1.84, "highest_NQR_line_MHz": 1.41}}}, "structure": {"cell": {"a": 10.835, "b": 2.993, "c": 5.17, "beta": 117.64}, "sites": [["Al", "2a", 0, 0, 0], ["Al", "2a", 0.2391, 0, 0.5791], ["Al", "2a", 0.4838, 0, 0.4781], ["B", "2a", 0.7332, 0, 0.0493], ["N", "2a", 0.0495, 0, 0.3857], ["N", "2a", 0.2869, 0, 0.2625], ["N", "2a", 0.5668, 0, 0.8904], ["N", "2a", 0.7998, 0, 0.8281]], "relaxed_in": "r²SCAN", "starting_structure": "an ordered model of a disordered alloy, made by putting other elements into a structure from the Materials Project or the Crystallography Open Database and relaxing it with the learned potential PET-OMat"}, "ground_state": {"method": "r²SCAN", "program": "dft", "energy_above_hull_meV_per_atom": 259, "magnetic_order": "none"}, "notes_on_the_results": {"notes": ["By Löwdin's projections, Al1's p orbital along the axis of Vzz holds 0.42 electrons, and the two across it 0.45 each on average; Al2's p orbital along the axis of Vzz holds 0.45 electrons, and the two across it 0.43 each on average; Al3's p orbital along the axis of Vzz holds 0.44 electrons, and the two across it 0.45 each on average. These counts move charge from anions to cations, so they compare only between sites with like neighbours, and to about 0.03 electron. In our tests an imbalance of under 0.2 electron followed the gradient poorly.", "Where the asymmetry is near 1, Vzz's sign and axis say little."]}, "run_times": {"this_property": ["r²SCAN single point with electric field gradients (8 atoms, 512 k-points): 8 s on 4 vCPUs (AMD EPYC).", "r²SCAN single point (8 atoms, 512 k-points): 11 s on 4 vCPUs (AMD EPYC).", "Together these used 76 vCPU-seconds."]}}